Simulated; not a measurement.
{"formula": "Cr5B3", "space_group": "I4/mcm", "property": "Raman spectrum", "method": {"name": "harmonic modes at Γ, from force constants by perturbation theory in r²SCAN", "program": "The DFT code, with our own scripts for the modes and their symmetries", "known_error": "In our tests on 8 metals, half of 23 measured Raman lines were met within 2.1%, but three were 13 to 15% off."}, "notes": ["Only a few kinds of bond are examined in naming a mode's motion, so it may also stretch others.", "The lines' areas aren't calculated.", "The k-points can move a metal's low modes far: in our tests a denser mesh raised one by half in one metal, and made a large imaginary one real in another.", "The remaining notes are on the crystal's structure and ground state.", "r²SCAN puts the magnetic metals Cr, Fe and Co too low in energy beside many of their compounds, so one that has been made can seem unstable, most of all where that element is among its competing phases."], "caution": "Some of these results are doubtful; see the notes after them.", "values": {"lines_allowed_by_symmetry": 13, "strongest_line_cm-1": null, "strongest_line_percent_of_area": null, "strongest_line_efficiency_1e-9_per_cm_per_sr": null, "total_efficiency_1e-9_per_cm_per_sr": null, "lines": [{"frequency_cm-1": 242, "symmetry": "B1g", "kinetic_energy_and_motion": "Cr 99%"}, {"frequency_cm-1": 249, "symmetry": "Eg", "kinetic_energy_and_motion": "Cr 100%"}, {"frequency_cm-1": 257, "symmetry": "A1g", "kinetic_energy_and_motion": "Cr 98%"}, {"frequency_cm-1": 258, "symmetry": "Eg", "kinetic_energy_and_motion": "Cr 97%"}, {"frequency_cm-1": 267, "symmetry": "B2g", "kinetic_energy_and_motion": "Cr 100%"}, {"frequency_cm-1": 302, "symmetry": "Eg", "kinetic_energy_and_motion": "Cr 93%"}, {"frequency_cm-1": 328, "symmetry": "B2g", "kinetic_energy_and_motion": "Cr 100%"}, {"frequency_cm-1": 366, "symmetry": "A1g", "kinetic_energy_and_motion": "Cr 100%"}, {"frequency_cm-1": 551, "symmetry": "Eg", "kinetic_energy_and_motion": "B 93%; stretches Cr–B"}, {"frequency_cm-1": 614, "symmetry": "Eg", "kinetic_energy_and_motion": "B 97%; turns B₂ groups"}, {"frequency_cm-1": 671, "symmetry": "B1g", "kinetic_energy_and_motion": "B 99%; turns B₂ groups"}, {"frequency_cm-1": 742, "symmetry": "A1g", "kinetic_energy_and_motion": "B 98%; stretches B–B"}, {"frequency_cm-1": 759, "symmetry": "B2g", "kinetic_energy_and_motion": "B 99%; stretches B–B"}], "optical_modes_by_where_symmetry_allows_them": {"Raman": "3A1g + 2B1g + 3B2g + 5Eg", "infrared": "4A2u + 7Eu", "neither Raman nor infrared": "2A1u + 3A2g + 3B1u + B2u"}}, "structure": {"cell": {"a": 5.41, "c": 9.862}, "sites": [["Cr", "4c", 0, 0, 0], ["Cr", "16l", 0.1714, 0.6714, 0.1459], ["B", "4a", 0, 0, 0.25], ["B", "8h", 0.3819, 0.8819, 0]], "relaxed_in": "r²SCAN", "starting_structure": "a calculated one from the Materials Project"}, "ground_state": {"method": "r²SCAN", "program": "dft", "energy_above_hull_meV_per_atom": 39, "magnetic_order": "none"}, "notes_on_the_results": {"notes": ["In r²SCAN the crystal has no gap, so any laser would be in resonance.", "A separate calculation of its harmonic spectrum, by frozen waves, found no imaginary mode at its own wavevectors."]}, "run_times": {"this_property": ["r²SCAN DFPT Γ-point phonons with their ground state (16 atoms, 600 k-points): 54 min on 16 vCPUs (Intel Xeon)."]}}